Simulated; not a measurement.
{"material": "amorphous SiO₂/largely crystalline HfO₂ with an oxide layer of 75% Pa and 25% B", "family": "dipole layers between amorphous silica and largely crystalline hafnia", "design": {"dopant": "B", "codopant": "Pa", "share": 75}, "added_cations_1e14_per_cm2": {"B": 1.81, "Pa": 5.44}, "method": "Learned potentials made this structure. NEP89 quenched the two films, and PET-MAD relaxed them, and then, with every mass set to 25 u, melted the middle of the stack at 5000 K, held it at 3200 K for 4.5 ps, cooled it to 1400 K in 9 ps and then to 100 K, and relaxed it. r²SCAN at 500 eV (PAW, Γ point, dipole correction) then relaxed it for up to 12 steps, towards 0.12 eV/Å. Atoms tagged 0 stayed where the potentials put them, and those tagged 2 moved as one body. The undoped stacks' and crystalline oxides' values were calculated beforehand in the DFT code, with the same PAW files. A threshold shift is the vacuum step of a blank, which is the same stack with a layer of HfO₂, less this stack's.", "check_against_measurements": "This method missed its check: for six elements, differences between mean shifts were 0.32 V off, where 0.25 was allowed and predicting no change gives 0.44. That supports a large change's direction, and not its size. The other quantities are unchecked. No measured shift was compared for B. No measured shift was compared for Pa.", "limits": "There is no silicon channel, gate metal or fixed charge, and the layer was put at the interface by hand. The potentials have no explicit long-range electrostatics. PET-MAD's energies favour large dipoles more than r²SCAN's do, so it probably exaggerates differences between layers. The slab's free faces can set its gap. The melt's height is fixed by an assumed volume for each oxide, which the added thickness mostly repeats.", "note": "This is one small glass. Its step scatters from glass to glass by 0.6 to 1.2 V, depending on the layer, so only the mean of many is a prediction. A state's shares are as the DFT code divides it among the atoms, and another division would give other shares.", "zero_of_the_shifts": "The blank only adds HfO₂ to HfO₂, which should shift nothing, yet its vacuum step lies 0.26 ± 0.05 V from that of the stack with no layer, for an unknown cause. So the zero of these shifts is unsure by about that much, and those from the blank were mostly more negative than the measured ones. This layer's mean shift is negative from the blank and positive from the stack with no layer, so the calculation doesn't show which way it moves a threshold.", "threshold_shift_of_all_cells_V": {"mean": -0.244, "standard_error": 0.064, "cells": 126, "mean_from_the_stack_with_no_layer": 0.022}, "r2SCAN": {"vacuum_step_hafnia_less_silica_eV": -0.994, "slab_gap_eV": 2.551, "highest_filled_state_shares": {"Si": 0.0, "O": 0.95, "Hf": 0.05, "Pa": 0.0, "B": 0.0}, "lowest_empty_state_shares": {"Si": 0.0, "O": 0.1, "Hf": 0.01, "Pa": 0.89, "B": 0.0}, "threshold_shift_V": -0.847, "largest_force_left_eV_per_angstrom": 0.11, "dopants": {"B": {"effective_coordination_number": 2.99, "oxygen_bond_angstrom": 1.369, "share_of_its_oxygens_on_Si": 0.5, "share_of_its_oxygens_on_Hf": 0.5}, "Pa": {"effective_coordination_number": 5.61, "oxygen_bond_angstrom": 2.196, "share_of_its_oxygens_on_Si": 0.16, "share_of_its_oxygens_on_Hf": 0.77}}, "Si_O_Si_bridges": 43, "oxygens_on_one_Si": 10, "O_O_bonds": 0}, "structure_from_the_learned_potentials": {"cell_angstrom": [10.5, 10.5, 30.0], "elements": "Si O O O O Si Si O O O Si O Si O O Si Si O Si Si O O O O O O O Si O O Si O O O O O O O Si O Si Si O O Si O Si O O O O Si O O O O Si O O O Si O O Si O O Si O O Si Si Si O O O O Hf O O Hf Hf O O O O O Hf O O O O O Hf O O O Hf O O O O O O Hf O O Hf Hf Hf O O O O O Hf O O Hf Hf Hf O O Hf O O Hf O O O O Hf Hf O O Hf O Hf O Hf Hf O Hf Hf O O Pa B O O O O O O Pa O O O B Pa O O O O O O Pa O O Pa Pa", "tags": "11111010010010001101010101001101001111001001101010010010000111100101101111211121121112111212112221221111212212122111111222222121212211222212222211111111111111111111111111", "positions_angstrom": [[4.944, 3.616, 15.937], [6.45, 10.084, 12.357], [3.945, 0.175, 11.895], [0.734, 8.477, 14.382], [6.579, 3.78, 16.131], [1.683, 9.349, 6.144], [9.224, 6.668, 9.908], [3.358, 4.165, 8.74], [4.925, 0.256, 5.902], [8.318, 7.333, 11.132], [9.61, 0.079, 6.329], [5.833, 0.377, 8.369], [4.308, 4.151, 12.883], [0.012, 7.313, 9.021], [5.95, 8.423, 5.572], [5.747, 9.278, 8.638], [8.885, 2.271, 10.127], [4.629, 4.165, 14.458], [7.364, 8.308, 6.416], [7.077, 3.705, 12.295], [2.105, 6.207, 7.988], [3.571, 5.545, 12.623], [8.967, 1.576, 6.15], [9.827, 5.502, 10.802], [4.511, 8.769, 7.693], [5.463, 9.069, 10.184], [7.072, 8.589, 8.0], [4.584, 9.181, 6.099], [10.245, 3.129, 10.079], [3.505, 2.796, 12.548], [1.116, 0.447, 8.449], [5.599, 4.204, 11.905], [8.209, 4.13, 6.841], [3.106, 8.949, 5.421], [7.924, 5.015, 12.732], [1.77, 7.252, 12.264], [9.402, 0.912, 10.911], [2.094, 0.228, 18.882], [8.014, 2.541, 7.073], [8.266, 6.064, 8.741], [8.229, 6.652, 12.689], [0.682, 6.831, 7.616], [0.907, 7.991, 6.538], [0.395, 3.946, 12.589], [5.072, 9.501, 11.706], [1.533, 2.036, 8.434], [0.401, 0.333, 11.294], [8.243, 2.182, 8.644], [1.708, 4.806, 10.409], [2.145, 10.183, 7.456], [6.48, 2.259, 6.665], [3.128, 1.546, 11.607], [10.131, 0.107, 7.886], [10.202, 5.732, 6.96], [6.834, 2.535, 13.418], [7.892, 6.78, 6.247], [8.597, 5.654, 7.191], [3.987, 2.076, 7.474], [8.492, 9.428, 6.009], [4.628, 2.044, 16.12], [3.316, 6.914, 11.824], [3.464, 6.607, 10.21], [7.771, 2.962, 11.047], [5.31, 1.259, 7.106], [0.48, 10.253, 5.45], [3.494, 1.912, 10.076], [3.064, 2.584, 8.672], [1.104, 10.291, 9.931], [4.333, 8.123, 12.244], [2.675, 5.5, 9.307], [0.831, 7.033, 13.576], [0.33, 4.298, 11.025], [9.64, 8.326, 18.127], [3.8, 5.382, 20.928], [2.012, 9.283, 22.765], [7.559, 0.704, 16.236], [9.007, 6.673, 17.059], [8.844, 0.191, 18.832], [9.011, 9.283, 22.764], [2.123, 6.698, 20.445], [6.171, 7.853, 15.493], [3.762, 8.957, 24.578], [0.367, 0.273, 16.531], [9.765, 6.72, 13.276], [7.222, 7.968, 20.096], [2.008, 1.31, 22.564], [5.537, 0.25, 16.681], [7.281, 2.649, 20.778], [3.879, 7.888, 20.113], [5.511, 4.032, 22.764], [0.58, 7.926, 20.416], [9.012, 4.035, 22.767], [9.1, 10.016, 16.964], [3.796, 0.08, 20.862], [3.761, 1.264, 24.518], [0.26, 6.516, 24.528], [3.763, 10.396, 23.047], [8.91, 3.06, 18.929], [7.262, 6.515, 24.523], [2.013, 4.035, 22.762], [9.303, 2.087, 14.264], [8.685, 5.582, 18.654], [5.273, 0.349, 18.738], [5.605, 1.443, 20.43], [0.264, 3.705, 24.577], [8.74, 4.822, 15.709], [5.511, 7.811, 24.154], [0.26, 10.398, 23.048], [3.983, 4.152, 19.194], [7.26, 3.705, 24.579], [10.419, 10.436, 20.951], [0.26, 8.959, 24.577], [9.009, 1.311, 22.567], [2.586, 7.992, 17.781], [7.239, 4.204, 19.397], [0.566, 5.216, 20.708], [2.356, 5.495, 18.784], [8.985, 1.525, 20.403], [5.648, 6.801, 20.484], [9.011, 7.811, 24.154], [9.012, 6.562, 22.57], [3.763, 6.515, 24.526], [5.511, 2.56, 24.153], [5.509, 1.31, 22.567], [0.261, 1.265, 24.52], [2.208, 1.518, 20.428], [7.26, 8.956, 24.578], [9.325, 9.904, 14.383], [5.509, 6.558, 22.57], [7.165, 7.363, 13.67], [9.011, 2.56, 24.153], [2.01, 7.812, 24.157], [5.564, 5.547, 18.947], [3.875, 2.656, 20.665], [0.262, 5.15, 23.055], [5.512, 9.282, 22.762], [3.762, 5.149, 23.052], [7.262, 1.264, 24.524], [3.708, 9.471, 18.768], [7.262, 5.147, 23.052], [2.01, 6.562, 22.573], [2.011, 2.56, 24.15], [7.263, 10.398, 23.05], [3.761, 3.706, 24.578], [1.392, 5.888, 14.596], [7.55, 0.614, 13.921], [10.419, 9.411, 13.748], [0.379, 2.461, 20.396], [3.454, 10.384, 16.741], [1.518, 1.371, 11.858], [2.336, 2.854, 18.695], [6.971, 6.108, 16.388], [7.346, 0.11, 20.963], [0.038, 3.619, 14.678], [8.092, 8.363, 16.212], [4.242, 7.013, 15.502], [5.44, 8.782, 17.244], [7.395, 4.858, 15.999], [9.168, 8.73, 20.249], [3.95, 4.429, 16.965], [7.083, 5.343, 20.994], [0.415, 5.955, 17.102], [5.657, 2.98, 18.9], [0.359, 3.16, 16.937], [5.914, 9.827, 14.86], [2.022, 1.455, 16.803], [0.164, 9.711, 12.426], [1.773, 2.432, 14.925], [2.603, 6.418, 16.526], [0.282, 4.193, 18.853]]}, "structure_after_r2SCAN": {"cell_angstrom": [10.5, 10.5, 30.0], "elements": "Si O O O O Si Si O O O Si O Si O O Si Si O Si Si O O O O O O O Si O O Si O O O O O O O Si O Si Si O O Si O Si O O O O Si O O O O Si O O O Si O O Si O O Si O O Si Si Si O O O O Hf O O Hf Hf O O O O O Hf O O O O O Hf O O O Hf O O O O O O Hf O O Hf Hf Hf O O O O O Hf O O Hf Hf Hf O O Hf O O Hf O O O O Hf Hf O O Hf O Hf O Hf Hf O Hf Hf O O Pa B O O O O O O Pa O O O B Pa O O O O O O Pa O O Pa Pa", "tags": "11111010010010001101010101001101001111001001101010010010000111100101101111211121121112111212112221221111212212122111111222222121212211222212222211111111111111111111111111", "positions_angstrom": [[5.116, 3.67, 15.796], [6.523, 10.161, 12.274], [3.995, 0.196, 11.908], [0.826, 8.45, 14.326], [6.74, 3.823, 16.017], [1.683, 9.349, 6.144], [9.233, 6.677, 9.881], [3.358, 4.165, 8.74], [4.925, 0.256, 5.902], [8.37, 7.39, 11.088], [9.61, 0.079, 6.329], [5.833, 0.377, 8.369], [4.383, 4.18, 12.77], [0.012, 7.313, 9.021], [5.95, 8.423, 5.572], [5.747, 9.278, 8.638], [8.931, 2.275, 10.098], [4.814, 4.211, 14.317], [7.364, 8.308, 6.416], [7.111, 3.749, 12.227], [2.105, 6.207, 7.988], [3.641, 5.575, 12.56], [8.967, 1.576, 6.15], [9.793, 5.482, 10.766], [4.511, 8.769, 7.693], [5.476, 9.067, 10.18], [7.072, 8.589, 8.0], [4.584, 9.181, 6.099], [10.295, 3.122, 10.028], [3.557, 2.829, 12.497], [1.116, 0.447, 8.449], [5.642, 4.203, 11.752], [8.209, 4.13, 6.841], [3.106, 8.949, 5.421], [7.912, 5.075, 12.682], [1.827, 7.278, 12.177], [9.445, 0.926, 10.91], [2.373, 0.323, 18.656], [8.014, 2.541, 7.073], [8.266, 6.064, 8.741], [8.285, 6.69, 12.614], [0.682, 6.831, 7.616], [0.907, 7.991, 6.538], [0.427, 3.963, 12.538], [5.129, 9.533, 11.696], [1.533, 2.036, 8.434], [0.446, 0.337, 11.28], [8.243, 2.182, 8.644], [1.711, 4.844, 10.414], [2.145, 10.183, 7.456], [6.48, 2.259, 6.665], [3.173, 1.553, 11.594], [10.131, 0.107, 7.886], [10.202, 5.732, 6.96], [6.881, 2.575, 13.347], [7.892, 6.78, 6.247], [8.597, 5.654, 7.191], [3.987, 2.076, 7.474], [8.492, 9.428, 6.009], [4.768, 2.109, 16.004], [3.383, 6.949, 11.767], [3.511, 6.613, 10.165], [7.854, 3.0, 11.024], [5.31, 1.259, 7.106], [0.48, 10.253, 5.45], [3.515, 1.895, 10.058], [3.064, 2.584, 8.672], [1.126, 10.276, 9.921], [4.386, 8.152, 12.233], [2.675, 5.5, 9.307], [0.894, 7.024, 13.482], [0.33, 4.306, 10.98], [9.85, 8.369, 17.922], [4.058, 5.439, 20.698], [2.3, 9.342, 22.535], [7.749, 0.773, 16.056], [9.193, 6.724, 16.882], [9.131, 0.237, 18.632], [9.298, 9.342, 22.534], [2.373, 6.795, 20.236], [6.314, 7.913, 15.38], [4.05, 9.016, 24.348], [0.606, 0.32, 16.384], [9.822, 6.739, 13.204], [7.509, 7.989, 19.868], [2.296, 1.369, 22.334], [5.734, 0.32, 16.524], [7.513, 2.681, 20.539], [4.158, 7.944, 19.927], [5.799, 4.09, 22.534], [0.811, 7.987, 20.216], [9.3, 4.094, 22.537], [9.316, 10.053, 16.753], [4.043, 0.139, 20.635], [4.049, 1.323, 24.288], [0.548, 6.575, 24.298], [4.051, 10.455, 22.817], [9.157, 3.111, 18.718], [7.55, 6.574, 24.293], [2.3, 4.093, 22.532], [9.384, 2.111, 14.049], [8.915, 5.605, 18.449], [5.551, 0.395, 18.558], [5.826, 1.512, 20.219], [0.552, 3.764, 24.347], [8.92, 4.803, 15.572], [5.799, 7.869, 23.924], [0.548, 10.457, 22.818], [4.197, 4.207, 19.013], [7.548, 3.764, 24.349], [10.733, 10.541, 20.714], [0.548, 9.017, 24.347], [9.297, 1.37, 22.337], [2.781, 8.05, 17.664], [7.456, 4.231, 19.166], [0.844, 5.297, 20.512], [2.567, 5.562, 18.572], [9.244, 1.605, 20.192], [5.93, 6.843, 20.26], [9.298, 7.87, 23.924], [9.3, 6.621, 22.34], [4.051, 6.574, 24.296], [5.799, 2.618, 23.923], [5.797, 1.369, 22.337], [0.549, 1.324, 24.29], [2.423, 1.576, 20.227], [7.547, 9.015, 24.348], [9.479, 9.945, 14.393], [5.797, 6.617, 22.34], [7.235, 7.438, 13.565], [9.299, 2.618, 23.923], [2.298, 7.871, 23.928], [5.804, 5.584, 18.724], [4.104, 2.709, 20.466], [0.55, 5.209, 22.825], [5.8, 9.34, 22.532], [4.05, 5.207, 22.822], [7.55, 1.322, 24.294], [3.968, 9.506, 18.593], [7.55, 5.206, 22.822], [2.298, 6.621, 22.343], [2.299, 2.618, 23.92], [7.55, 10.456, 22.82], [4.049, 3.764, 24.348], [1.476, 5.884, 14.484], [7.726, 0.694, 13.774], [10.524, 9.408, 13.724], [0.611, 2.58, 20.202], [3.678, 10.424, 16.556], [1.567, 1.36, 11.849], [2.526, 2.926, 18.514], [7.165, 6.143, 16.186], [7.685, 0.128, 20.732], [0.2, 3.611, 14.614], [8.229, 8.401, 16.081], [4.376, 7.089, 15.396], [5.611, 8.843, 17.135], [7.574, 4.883, 15.844], [9.415, 8.857, 20.04], [4.121, 4.504, 16.791], [7.339, 5.369, 20.755], [0.6, 5.988, 16.966], [5.853, 3.023, 18.69], [0.612, 3.187, 16.755], [6.103, 9.879, 14.74], [2.281, 1.481, 16.652], [0.204, 9.701, 12.393], [1.89, 2.415, 14.75], [2.766, 6.466, 16.416], [0.499, 4.274, 18.688]]}, "run_times": ["melt and quench of 2 cells with the learned potential PET-MAD, 64 runs (170 atoms): 2,174 to 5,826 s each on 4 vCPUs (AMD EPYC, Intel Xeon).", "r²SCAN relaxation, 128 runs (170 atoms): 224 to 2,794 s each on 16 vCPUs (AMD EPYC, Intel Xeon).", "HSE06 single point, 4 runs (170 atoms): 547 to 1,471 s each on 16 vCPUs (AMD EPYC, Intel Xeon)."]}